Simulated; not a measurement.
{"formula": "Al2O3", "space_group": "R-3c", "property": "point defect", "of": {"defect": "interstitial Cu"}, "method": {"name": "r²SCAN supercell at one k-point, searched from several starting structures in PBEsol, relaxed in VASP, given its energies by single points in our DFT code, corrected for its size, and set against HSE06's band edges, with VASP's changes of energy in a larger supercell of 190 atoms", "program": "VASP 6.6.1 for the supercells' structures, with our DFT code for their energies, our DFT code for the band edges and the permittivity, and pydefect 0.10.1 for the correction", "known_error": "Twenty-nine levels of Ti to Cu, nearly all in tetrahedral semiconductors, were 0.2 eV from measured ones on average, but both in gaps of over 3.5 eV were 0.8 too high; formation energies were 0.5 eV off for Schottky and Frenkel pairs, nearly all in halides, and a like calculation of neutral oxygen vacancies was 0.8 eV off; those tests had no larger supercell. All those tests but the oxygen vacancies' had VASP's energies for the supercells, and not our DFT code's. The cells weren't relaxed again in our DFT code, which would usually change the energies only slightly. A capture's relaxation and emission peak are more sensitive to that."}, "notes": ["Charges from +3 to −3 were calculated, in a supercell of 80 atoms whose images lie 9.5 Å apart. There, at one mean-value k-point, away from Γ, VASP relaxed 18 defect structures with PBEsol, and then, with r²SCAN, the best at each charge that the defect held. A relaxation stops, often at its first step in the second functional, once it is predicted to gain under 4 meV more in the first or 8 meV in the second, and that gain is counted. One that runs out of steps may have up to 50 meV left. The size correction (after Kumagai and Oba) uses a static permittivity of 9.3 to 11.3 by axis.", "Where Cu has a partly filled d or f shell, its levels are less sure, since r²SCAN misplaces such a shell.", "The remaining notes are on the crystal's structure and ground state.", "The gap in r²SCAN is typically 20 to 30% too narrow, by our tests."], "values": {"host_band_gap_eV": 8.09, "stable_charges": null, "transition_levels": [{"charges": "+3/+2", "above_valence_band_eV": 1.32, "below_conduction_band_eV": 6.78}, {"charges": "+2/+1", "above_valence_band_eV": 2.92, "below_conduction_band_eV": 5.18}, {"charges": "+1/0", "above_valence_band_eV": null, "below_conduction_band_eV": null}, {"charges": "0/-1", "above_valence_band_eV": null, "below_conduction_band_eV": null}], "formation_energy_with_fermi_level_at_valence_band_top_eV": {"+3": -2.42, "+2": -1.1, "+1": 1.81, "0": null, "-1": 16.3, "-2": 24.51, "-3": 33.45}, "formation_energy_with_fermi_level_in_mid_gap_eV": 5.86, "growth_for_these_energies": {"favours_the_defect": "most", "chemical_potentials_from_elements_at_0_K_eV": {"Cu": 0.0}, "in_equilibrium_with": ["elemental Cu"]}, "unpaired_electrons": {"+3": 2, "+2": 1, "+1": 0, "0": 1, "-1": 0}, "capture_of_a_carrier": {"charge_before": 2, "captures": "electron", "zero_phonon_line_eV": 5.18, "relaxation_energy_eV": 1.41, "mean_phonon_energy_meV": 88, "huang_rhys_factor": null, "classical_barrier_to_nonradiative_capture_eV": null, "emission_peak_if_radiative_eV": 3.77, "emission_width_at_300_K_eV": 0.86}}, "structure": {"cell": {"a": 4.759, "c": 12.995}, "sites": [["Al", "12c", 0, 0, 0.1481], ["O", "18e", 0.3064, 0, 0.25]], "relaxed_in": "r²SCAN", "starting_structure": "a measured one from the Crystallography Open Database"}, "ground_state": {"method": "r²SCAN", "program": "our DFT code", "energy_above_hull_meV_per_atom": 0, "magnetic_order": "none"}, "notes_on_the_results": {"notes": ["Aligned by the mean electrostatic potential, HSE06's valence-band top lies 0.89 eV below r²SCAN's, and its conduction-band bottom 0.05 eV above r²SCAN's, whose gap is 7.16 eV with the supercell's settings. Unless it is said below, a deep level stays put while those edges move, so its depth changes by that edge's shift.", "The formation energies and levels are from single points in our DFT code with r²SCAN, at the same k-point, on the structures that VASP relaxed: the perfect cell's and the defect's at charges of +3, +2, +1, 0, −1, −2 and −3, and also as the trapped electron distorts it. The elements' energies are our DFT code's too, as the chemical potentials are. The structures, the spins, the orbitals that decide which states count, the changes in the larger supercell and the relaxation that follows a capture are VASP's. So are r²SCAN's own gap and band edges above.", "With r²SCAN, VASP also relaxed the states that are stable or nearly so in a larger supercell, of 190 atoms whose images lie 12.7 Å apart, and corrected them likewise. That changed their energies by −0.06 eV at +3, −0.01 eV at +2, −0.02 eV at +1, −0.16 eV at 0 with the electron trapped, −0.15 eV at −1 and −0.28 eV at −2. The results include those changes, while the structures, the relaxation that follows a capture and any other state's energy are the first cell's. Counting from the valence-band top, the first cell alone gave (+3/+2) at 1.26 eV; (+2/+1) at 2.93 eV; (+1/0) at 6.83 eV; (0/−1) unsettled at 7.79 eV. Not all of that is settled. A still larger cell might move (+1/0) by up to as much again, either way.", "The charges' crossing (+1/−1) lies 7.24 eV above the valence-band top.", "At a charge of +1, it has 6 O at 2.02 to 2.10 Å and 2 Al at 2.19 Å. At a charge of +2, with one unpaired electron and 64% of the atoms' spin on one Cu, it has 6 O at 1.92 to 2.02 Å and 2 Al at 2.24 Å. At a charge of +3, with two unpaired electrons and 48% of the atoms' spin on one Cu, it has 6 O at 1.93 Å and 2 Al at 2.28 Å. At a charge of −1, it has 5 O at 2.02 to 2.45 Å and 4 Al at 2.16 to 2.31 Å, and one O atom has moved 1.2 Å away from it. At a charge of 0 the defect has the localised electron. 37% of its orbital is on one Cu, with 16% on one Al and 34% in all on three O nearby. The Cu's 6 bonds to O, of 2.02 to 2.10 Å, change by between −0.06 and +0.30 Å. The Cu moves 0.32 Å relative to those neighbours.", "At a charge of +2 the defect can capture an electron from the conduction-band bottom, which frees 5.18 eV. The atoms then move, by 1.3 amu^½ Å in mass-weighted distance, and give 1.41 eV to phonons, so the emission peaks at 3.77 eV. Of that relaxation, 0.50 eV is the correction for the cell's size, mostly for the ions' polarisation beyond it. The motion and its forces are only those within the cell. By the forces that set off that motion, the phonons' mean energy is 88 meV. That makes the band 0.83 eV wide at half its height in the cold, and 0.86 eV at 300 K. The classical barrier to capture and the Huang–Rhys factor are too sensitive to the small forces that were left on the initial structure to be given. Any error in HSE06's gap passes into these energies. Stiff modes rule the phonons' mean energy, so a Huang–Rhys factor made from it would be a lower bound. This isn't the light of a transition within Cu's own d or f shells, which wasn't calculated. In our tests in GaN, this method's emission peaks were 0.15 to 0.9 eV too low.", "At a charge of 0 the electron settles deeply on Cu, whose empty levels r²SCAN may put far too low, so that charge's energy and levels aren't settled.", "These numbers aren't settled, and are only for information. The charges that came out stable are +3, +2, +1, 0 and −1. With the Fermi level at the valence-band top, the formation energy came out at 8.51 eV at a charge of 0. A localised carrier's energy is from an orbital of the distorted cell without it, and moves with its band edge from r²SCAN to HSE06. Counted from the valence-band top, the runs put the level (+1/0) at 6.69 eV and the level (0/−1) at 7.79 eV.", "With the Fermi level less than 0.81 eV above the valence-band top its energy is below zero, so it would form until it had pushed the Fermi level back.", "The size correction reaches 2.5 eV in the first supercell, so the energy at a charge of +3 is less sure. No charge more positive than +3 was calculated, though it may reach one, so a level may be missing, and the formation energy too high. Each charge's spin was chosen at a k-point that splits degenerate levels, and in PBEsol unless another came close there, so a higher one may be the true one. Only its likeliest places were calculated, so a lower one may have been missed. Only the nearest neighbours are listed, so longer bonds may be left out. HSE06 often makes so wide a gap too narrow, by a few tenths of an eV or, in the widest, by over 2 eV, so levels may lie further from one edge or both than is given, and one just inside the true gap may be missed. The edges' error also passes into the formation energies of charged states, and of those with a shallow or localised carrier.", "This defect has no settled list of stable charges in r²SCAN or HSE06, so the functionals aren't compared on those, or on whether it has donor or acceptor levels. Of the levels that can be compared, (+2/+1) differs most: r²SCAN, HSE06 and DD-RSH-CAM put it 36%, 34% and 50% of the way up their gaps, and differ by 16% of the gap. Levels that aren't settled in r²SCAN or HSE06 are left out of this comparison, and the functionals may differ more on those. These results aren't independent: each hybrid starts from r²SCAN's structures and spins and tries no other charge, and r²SCAN takes HSE06's band edges. The programs differ too, since r²SCAN's energies are our DFT code's and a hybrid's are VASP's, which can account for part of any disagreement. In r²SCAN, the two programs put this defect's levels up to 0.06 eV apart, or 0.8% of the gap."]}, "run_times": {"this_property": ["Our DFT code, r²SCAN single point, 10 runs: from 6 s (10 atoms, 100 k-points) to 39 s (80 atoms, 1 k-point) on 4 vCPUs (Intel Xeon), summing to 4.4 min.", "Our DFT code, HSE06 single point with band energies (10 atoms, 4×4×4 k-mesh, bands at 1 k-point): 9 s on 16 vCPUs (AMD EPYC).", "Our DFT code, r²SCAN single point with band energies, 2 runs (10 atoms, 6×6×6 k-mesh): 5 s (bands at 4 k-points) and 19 s (bands at 18 k-points) on 4 vCPUs (Intel Xeon).", "Our DFT code, r²SCAN DFPT Γ-point phonons, permittivity and Born charges with their ground state (10 atoms, 100 k-points, further k-points of its own for the field's response): 9 s on 16 vCPUs (AMD EPYC).", "pydefect, finite-size charge corrections, 35 runs: 2 to 4 s each on 4 vCPUs, summing to 84 s.", "Its runs, timed or not, include those on the perfect crystal, and any on an element, but not those behind its hull of competing phases."]}}